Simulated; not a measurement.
{"formula": "BaMgAl", "space_group": "Pnma", "property": "optical response and colour of a metal", "method": {"name": "r²SCAN", "program": "dft", "known_error": "In our tests on 21 metals, its reflectance near 633 nm missed the measured one by 4 percentage points in the median, but by 19 to 28 in copper, TiN and AuAl₂, and in an earlier test by 38 in VN."}, "notes": ["The spectrum is that of independent particles, without local fields or spin–orbit coupling. The free electrons' damping isn't calculated, but taken as 0.1 eV. The transitions between bands are smeared by 0.1 eV, and their lifetimes, which would smooth peaks and dips, are left out.", "A reflectance is a flat surface's at normal incidence, and the colour is that of its mirror reflection in daylight. They and ε are means over polarisations. The film is free-standing and has that mean ε, and the sunlight is AM1.5G. The sphere is far smaller than the wavelength, and a value for a range is a mean over photon energy. The dip is the lowest clear local minimum from 390 to 750 nm, and its place is only rough.", "The lowest plasmon is taken as the first energy at which ε₁ rises through zero with an ε₂ under 2, or under 5 if that zero is sharp. The strongest peak of energy loss can lie far higher. Over 8 eV ε₁ often grazes zero, so the plasmon can be many eV wide, and another zero could have counted. Its energy hasn't been tested against measurement."], "structure": {"cell": {"a": 8.693, "b": 5.201, "c": 8.299}, "sites": [["Ba", "4c", 0.0016, 0.25, 0.1815], ["Mg", "4c", 0.1569, 0.25, 0.5809], ["Al", "4c", 0.3134, 0.25, 0.8997]], "relaxed_in": "r²SCAN", "starting_structure": "a calculated one from the Alexandria database"}, "values": {"unscreened_plasma_energy_of_free_electrons_eV": 2.88, "least_unscreened_plasma_energy_over_polarisations_eV": 2.63, "polarisation_of_plasmon_and_onset": "along a", "lowest_plasmon_eV": 10.07, "interband_onset_eV": null, "reflectance_percent": {"450 nm": 58, "550 nm": 53, "633 nm": 54, "650 nm": 56}, "permittivity_at_633_nm": {"ε1": -2.7, "ε2": 17}, "dip_in_reflectance": {"wavelength_nm": 580, "reflectance_percent": 52}, "interband_ε2": {"0.5 eV": 36, "0.75 eV": 26, "1 eV": 18, "1.25 eV": 22, "1.5 eV": 22, "2 eV": 16, "3 eV": 10, "5 eV": 3.2}, "plasmonic_quality_−ε1/ε2_at_633_nm": 0.15, "colour_CIELAB": {"L*": 78, "a*": 1, "b*": -4, "C*": 4}, "sunlight_absorbed_by_an_opaque_piece_percent": 44, "daylight_through_a_10_nm_film_percent": 26, "width_of_hyperbolic_range_eV": 0.0, "absorption_of_a_small_sphere_in_water_um2_per_um3": {"400 to 700 nm": 18, "700 to 1350 nm": 6.2}, "mean_interband_ε2_from_800_to_2500_nm": 24}, "ground_state": {"method": "r²SCAN", "program": "dft", "energy_above_hull_meV_per_atom": 65, "magnetic_order": "none"}, "notes_on_the_results": {"notes": ["The free electrons' plasma energy is 2.88 eV (3.0 along a, 3.0 along b and 2.6 along c). The plasmon is given for light polarised along a, where the crystal conducts best. That polarisation's ε₁ first rises through zero at 0.95 eV, but with an ε₂ of 20 that is too damped to count as a plasmon. The lowest zero that is sharp, or has little loss, is the plasmon at 10.07 eV.", "For light polarised along a, the ε₂ of the transitions between bands is already over 1 at 0.3 eV, the lowest energy that is looked at, so no onset is given. A clear window, in which it stays under 1 just above the plasmon, is looked for only where the plasmon lies under 5 eV.", "At 633 nm, by axis, ε is −3.5 + 14i along a, 0.78 + 17i along b and −5.2 + 21i along c. Depending on the polarisation, it reflects 53% along a, 50% along b and 60% along c, a contrast of 10 points.", "The absorption of a small sphere of it in water has no strong, clear peak between 0.5 and 5 eV, but rises to 162 μm² per μm³ by 5 eV. The sphere's plasmon needs ε₁ near −3.5 and a small ε₂.", "From 1.37 eV to 2.27 eV, ε₁ is negative for one polarisation and positive for another, and that is the widest of several such stretches. But to count as hyperbolic it has to be larger in size than ε₂ in both, and no such range is 0.05 eV wide. Within that stretch it comes nearest at 1.74 eV, where ε is −4.5 + 20i along a, 4.2 + 19i along b and −0.92 + 26i along c."]}, "run_times": {"this_property": ["r²SCAN single point with independent-particle optics (12 atoms, 160 k-points, 80-point k-mesh for the optics, 169 bands, k·p interpolation between the k-points): 2.8 min on 4 vCPUs (Intel Xeon)."]}}